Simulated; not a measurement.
{"subject": "Diffusion of one Cu adatom on Cu(100) with Ge in a quarter of its top layer", "series": ["Adatoms on Cu(100) with Ge in a quarter of its top layer, in which the adatom changes", "Cu adatoms on Cu(100), with a solute in a quarter of its top layer, in which the solute changes"], "substrate": "The cell has Cu₇₆Ge₄ and one adatom, in 10.07 × 10.07 Å at 90°, and is 22.6 Å high. It was cut from the fcc crystal (a = 3.561 Å in r²SCAN+rVV10), with close-packed rows along x, and its lowest 32 atoms are held. The added element's arrangement is a chosen model, p(2×2), and wasn't compared with others, such as mixed, clustered or misfitted ones. The clean slab was relaxed in each semilocal method, also from one random shake, which found nothing lower by over 0.02 eV. No other reconstruction was tried, whatever the real face does.", "method": {"r²SCAN+rVV10": "Plane-wave PAW in the DFT code, with a cutoff of 450 eV (the middle of a smooth one), 3 × 3 k-points centred on Γ, Gaussian smearing of 0.15 eV extrapolated to zero, and a dipole correction. Sites and saddles were run without spin, unless a test of each found a lower magnetic state. Each site and saddle is converged to 0.03 eV/Å on DFT's own forces, and each saddle's DFT curvature along its path is negative or nearly zero, unless a doubt says otherwise. Forces had an SCF tolerance of 1e-6 eV an atom, which is looser than the default. Each energy had the default, and the program's search for lower electronic states.", "PBEsol": "Converged in the same way at its own lattice constant (+0.1%), with a cutoff of 420 eV. Its points began at r²SCAN+rVV10's, and it had no search of its own for other sites or paths.", "RPBE": "Converged in the same way at its own lattice constant (+3.2%), with a cutoff of 420 eV. Its points began at r²SCAN+rVV10's, and it had no search of its own for other sites or paths.", "search": "The learned potential PET-MAD-S v1.6.0, corrected to this case's 21 r²SCAN+rVV10 points, proposed the structures. From 9 unlike places it found 1 site and traced 2 paths between sites, and 4 exchanges with one surface atom, of which DFT followed the lowest if it came within about 0.6 eV of the hops. Every energy here is DFT's, but which sites a saddle joins, and the stability of each point in other directions, rest on that corrected potential.", "left_out": "The energies have no zero-point or thermal part, and no spin–orbit coupling. The cell is neutral, and the surface has no defects but those named."}, "known_errors": ["No measurement on a strained, capped, alloyed or partly covered metal was compared. Against 87 measured barriers on flat faces, mostly of metals, r²SCAN+rVV10's median error is 26% (0.08 eV), more often too high than too low, which misses our mark of 20%. Between cases that share an adatom or a substrate and differ by over 0.1 eV, it has the right order in 169 of 186 pairs, with a mean error of 47% of the mean difference. The measurements have errors too, and those of different laboratories sometimes differ severalfold. On the 67 that all three have, the median errors are 25% in r²SCAN+rVV10, 26% in PBEsol and 19% in RPBE.", "Against 26 measured adsorption energies of metal atoms, nearly all on metals, r²SCAN+rVV10's median error is 26% (0.53 eV; always guessing the measured median gives 15%), and it binds too strongly in 21. That misses our mark of 10%.", "A harder search from other starts, begun on another potential, was made for 24 random cases of this sort. It changed none of 31 barriers by over 0.03 eV, and 2 more had a value in only one of the searches. Rearranged structures are only met by chance, and it met one over 0.1 eV below the usual search's lowest in 1 of those cases. In one its lowest site was 1.6 eV (20%) higher.", "In 15 random cases on flat metals, two more layers with a finer k-mesh and more vacuum changed barriers by a mean of 0.01 eV (2% of their mean size) and at most 0.03 eV, and adsorption energies by a mean of 0.04 eV (1% or less of their mean size) and at most 0.14 eV. In 1 case the larger cell gave no barrier. In one more the two cells' lowest sites were unlike structures, 2.8 eV apart.", "In 11 random cases on flat metals, a wider cell changed barriers by a mean of 0.01 eV (3% of their mean size) and at most 0.07 eV, and adsorption energies by a mean of 0.04 eV (1% of their mean size) and at most 0.11 eV. In one more the two cells' lowest sites were unlike structures, 1.1 eV apart."], "meanings": "An adsorption energy is from the clean slab and the free atom, and is negative where the atom binds. A barrier for hopping is the highest saddle on the lowest route that was found from the adatom's lowest site to a copy of it, less that site's energy. A structure counts as rearranged, and not as a site, if an atom of the slab has left its place, or if the adatom lies over 2 Å below where it would touch the slab from above (by covalent radii). In an exchange the adatom takes a surface atom's place, and that atom becomes the adatom. Its barrier also counts from the lowest site.", "energies_eV": {"barrier for hopping, in the easiest direction": {"r²SCAN+rVV10": 0.636, "PBEsol": 0.626, "RPBE": 0.521}, "barrier for exchange with a surface atom": {"r²SCAN+rVV10": 0.341, "PBEsol": 0.36, "RPBE": 0.264}, "adsorption energy": {"r²SCAN+rVV10": -3.185, "PBEsol": -3.166, "RPBE": -2.324}}, "agreement_between_methods": ["The barrier for hopping spans 0.115 eV among these 3 methods, or 19% of their mean size.", "The adsorption energy spans 0.861 eV among these 3 methods, or 30% of their mean size.", "Of the easiest hop and exchange, exchange is lower in r²SCAN+rVV10, PBEsol and RPBE.", "They agree on the sign of each energy that more than one of them gives."], "rates_per_second": {"about": "At 25, 100, 250 and 400 °C, for crossing one copy of that saddle from the site that its barrier counts from, by transition-state theory with no tunnelling or recrossing. Every method takes r²SCAN+rVV10's prefactors, which treat the adatom alone, on a held slab, as a quantum harmonic oscillator. The prefactors haven't been checked against measurements, and an error of 0.1 eV in a barrier changes a rate 49-fold at 25 °C and 5.6-fold at 400 °C.", "hopping, in the easiest direction": {"prefactor": "4.2e12, 4.2e12, 4.1e12, 4.1e12 (from vibrations of 3.8, 4.1 and 5.1 THz at the site, and 3.5 and 5.6 THz across the saddle)", "r²SCAN+rVV10": "7.4e1, 1.1e4, 3.1e6, 7.2e7", "PBEsol": "1.1e2, 1.5e4, 3.9e6, 8.5e7", "RPBE": "6.5e3, 3.8e5, 4.0e7, 5.2e8", "fastest_over_slowest": "88, 36, 13, 7.3"}, "exchange with a surface atom": {"prefactor": "4.2e12, 4.2e12, 4.1e12, 4.1e12 (assumed to be that for hopping in the easiest direction, so these rates may be tenfold off or more)", "r²SCAN+rVV10": "7.2e6, 1.0e8, 2.1e9, 1.2e10", "PBEsol": "3.4e6, 5.7e7, 1.4e9, 8.3e9", "RPBE": "1.4e8, 1.1e9, 1.2e10, 4.4e10", "fastest_over_slowest": "42, 20, 8.4, 5.2"}}, "routes_in_r²SCAN+rVV10": {"barrier for hopping, in the easiest direction": "Routes of this height span the whole plane. On the corrected potential one of them has 2 moves, of 2.5 and 2.5 Å, and advances by (-5.0, 0.0) Å.", "barrier for exchange with a surface atom": "On the corrected potential the Ge atom that is pushed out ends 3.5 Å from where the adatom was."}, "sites_and_saddles_in_r²SCAN+rVV10": {"lowest site": {"place": "a fourfold hollow", "nearest_neighbours_A": "1 Ge at 2.35, 2 Cu at 2.39, 1 Cu at 2.40", "height_over_the_clean_slab's_outermost_atom_A": 1.41, "most_displaced_atom_of_the_slab": "Ge, by 0.12 Å", "adatom's_Bader_charge_e": 0.0, "adatom's_Hirshfeld_moment_muB": 0.0, "change_in_the_work_function_eV": -0.21, "atoms_around_the_adatom_A": "Cu 0.00 0.00 0.00; Ge -1.34 -1.34 -1.38; Cu -1.28 1.33 -1.53; Cu 1.33 -1.28 -1.53; Cu 1.28 1.27 -1.58; Cu -0.01 -0.01 -3.33; Cu -2.50 -0.01 -3.31; Cu -0.01 -2.50 -3.31; Cu 0.00 2.52 -3.34; Cu 2.52 0.00 -3.34"}, "saddle of the hop": {"energy_over_the_lowest_site_eV": 0.636, "place": "a bridge", "nearest_neighbours_A": "1 Cu at 2.28, 1 Cu at 2.30", "height_over_the_clean_slab's_outermost_atom_A": 1.68, "most_displaced_atom_of_the_slab": "Cu, by 0.08 Å", "adatom's_Bader_charge_e": 0.06, "adatom's_Hirshfeld_moment_muB": 0.0, "change_in_the_work_function_eV": -0.29, "adatom's_rough_share_of_the_motion_along_the_path": 0.93, "atoms_around_the_adatom_A": "Cu 0.00 0.00 0.00; Cu 1.21 0.00 -1.94; Cu -1.39 0.00 -1.83; Cu 1.14 -2.48 -1.76; Cu 1.14 2.48 -1.76; Ge -1.37 2.51 -1.64; Ge -1.37 -2.51 -1.64; Cu -0.11 -1.27 -3.63; Cu -0.11 1.27 -3.63; Cu 3.69 0.00 -1.81"}, "saddle of the exchange": {"energy_over_the_lowest_site_eV": 0.341, "nearest_neighbours_A": "1 Ge at 2.26, 2 Cu at 2.29, 1 Cu at 2.51, 1 Cu at 2.66", "height_over_the_clean_slab's_outermost_atom_A": 0.79, "most_displaced_atom_of_the_slab": "Ge, by 1.38 Å, with its neighbours 1 Cu at 2.26, 2 Cu at 2.30, 1 Cu at 2.51 Å", "adatom's_Bader_charge_e": -0.04, "adatom's_Hirshfeld_moment_muB": 0.0, "change_in_the_work_function_eV": 0.04, "adatom's_rough_share_of_the_motion_along_the_path": 0.53, "atoms_around_the_adatom_A": "Cu 0.00 0.00 0.00; Ge 1.60 1.60 0.03; Cu 0.90 -1.87 -0.97; Cu -1.87 0.90 -0.97; Cu -1.65 -1.65 -0.94; Cu -0.38 -0.38 -2.60; Cu -0.46 2.09 -2.66; Cu 2.09 -0.46 -2.66; Cu 0.67 3.48 -0.91; Cu 3.48 0.67 -0.91; Cu 2.01 2.01 -2.66; Cu 3.37 -1.79 -0.99; Cu -1.79 3.37 -0.99; Cu -2.95 -0.45 -2.74; Cu -0.45 -2.95 -2.74"}, "end of the exchange": {"nearest_neighbours_A": "1 Ge at 2.35, 3 Cu at 2.47, 2 Cu at 2.50, 1 Cu at 2.56, 2 Cu at 2.63", "height_over_the_clean_slab's_outermost_atom_A": -0.14, "most_displaced_atom_of_the_slab": "Ge, by 2.20 Å, with its neighbours 1 Cu at 2.35, 2 Cu at 2.38, 1 Cu at 2.41 Å", "place": "in the place of the atom that it pushed out", "adatom's_Bader_charge_e": -0.07, "adatom's_Hirshfeld_moment_muB": 0.0, "change_in_the_work_function_eV": 0.12, "atoms_around_the_adatom_A": "Cu 0.00 0.00 0.00; Ge 1.27 1.27 1.52; Cu -1.20 -1.20 -1.79; Cu -2.47 0.04 -0.02; Cu 0.04 -2.47 -0.02; Cu 1.31 -1.19 -1.76; Cu -1.19 1.31 -1.76; Cu 1.31 1.31 -1.76; Cu 0.00 2.63 0.04; Cu 2.63 0.00 0.04; Cu -2.45 -2.45 -0.05; Cu 2.55 -2.47 -0.05; Cu -2.47 2.55 -0.05; Cu 0.05 0.05 -3.56; Cu 2.58 2.58 0.00"}}, "clean_surface": {"work_function_eV": {"r²SCAN+rVV10": 4.62, "PBEsol": 4.6, "RPBE": 4.33}, "top_layer's_d_band_centre_from_the_Fermi_level_eV": {"r²SCAN+rVV10": {"Cu": -2.76}}}, "free_atom": {"moment_muB": {"r²SCAN+rVV10": 1.0, "PBEsol": 1.0, "RPBE": 1.0}}, "run_times": ["r²SCAN+rVV10 relaxation of a bulk metal in the DFT code (1 atoms): 8 s on 8 vCPUs (AMD EPYC).", "r²SCAN+rVV10 relaxation of a clean slab (80 atoms): 363 s on 16 vCPUs (AMD EPYC).", "search for sites and paths on the learned potential PET-MAD-S v1.6.0 (81 atoms): 240 s on 8 vCPUs (AMD EPYC).", "r²SCAN+rVV10 single points that steer the search in the DFT code, 4 runs (81 atoms): 61 to 183 s each on 16 vCPUs (AMD EPYC).", "search for sites and paths on the learned potential PET-MAD-S v1.6.0, corrected to the DFT points so far, 2 runs (81 atoms): 468 to 591 s each on 8 vCPUs (AMD EPYC).", "r²SCAN+rVV10 points that settle a minimum, and its search for lower states, in the DFT code, 2 runs (81 atoms): 555 to 602 s each on 16 vCPUs (AMD EPYC).", "r²SCAN+rVV10 points that settle a saddle, and its search for lower states, in the DFT code, 3 runs (81 atoms): 690 to 776 s each on 16 vCPUs (AMD EPYC).", "r²SCAN+rVV10 single point of a clean slab, with the search for lower states, in the DFT code (80 atoms): 749 s on 16 vCPUs (AMD EPYC).", "r²SCAN+rVV10 states of a free atom in the DFT code (1 atoms): 31 s on 8 vCPUs (AMD EPYC).", "r²SCAN+rVV10 single points for the adatom's vibrations in the DFT code, 2 runs (81 atoms): 273 to 326 s each on 16 vCPUs (AMD EPYC).", "PBEsol relaxation of a bulk metal in the DFT code (1 atoms): 7 s on 8 vCPUs (AMD EPYC).", "PBEsol relaxation of a clean slab, 2 runs (80 atoms): 35 to 399 s each on 16 vCPUs (AMD EPYC).", "PBEsol single point of a clean slab, with the search for lower states, in the DFT code (80 atoms): 323 s on 16 vCPUs (AMD EPYC).", "PBEsol states of a free atom in the DFT code (1 atoms): 11 s on 8 vCPUs (AMD EPYC).", "PBEsol points that settle a minimum, and its search for lower states, in the DFT code (81 atoms): 306 s on 16 vCPUs (AMD EPYC).", "PBEsol points that settle a saddle, and its search for lower states, in the DFT code, 3 runs (81 atoms): 280 to 336 s each on 16 vCPUs (AMD EPYC).", "RPBE relaxation of a bulk metal in the DFT code (1 atoms): 6 s on 8 vCPUs (AMD EPYC).", "RPBE relaxation of a clean slab, 2 runs (80 atoms): 27 to 461 s each on 16 vCPUs (AMD EPYC).", "RPBE single point of a clean slab, with the search for lower states, in the DFT code (80 atoms): 361 s on 16 vCPUs (AMD EPYC).", "RPBE states of a free atom in the DFT code (1 atoms): 11 s on 8 vCPUs (AMD EPYC).", "RPBE points that settle a minimum, and its search for lower states, in the DFT code (81 atoms): 297 s on 16 vCPUs (AMD EPYC).", "RPBE points that settle a saddle, and its search for lower states, in the DFT code, 3 runs (81 atoms): 443 to 588 s each on 16 vCPUs (AMD EPYC)."]}